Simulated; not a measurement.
{"formula": "Tl2Ca2USe6", "space_group": "C2/m", "property": "effective masses", "method": {"name": "r²SCAN+rVV10 without spin–orbit coupling or phonons, as the bare bands' conductivity masses, averaged over each edge's carriers at 300 K", "program": "The DFT code and BoltzTraP2 26.3.1"}, "notes": ["A carrier's mass is the harmonic mean over directions.", "The distance to the next band is the least at one k-point, among the states within 0.1 eV of the edge.", "A density-of-states mass gives the effective density of states at 300 K, and can lie under the conductivity mass where a band isn't parabolic.", "Values are capped at 50 mₑ. A heavier mass is only rough, and the interpolation's noise can make it far too light.", "In reality an actinide's 5f bands are much changed by spin–orbit coupling and by correlation, which are left out, so the figures for any edge that is made of them are only a rough guide.", "Coordinates of k are in the reciprocal axes of the conventional cell.", "The remaining notes are on the crystal's structure and ground state.", "Without spin–orbit coupling, a narrow gap in r²SCAN+rVV10 of a compound of Sb, Te, Hg or Tl can be too wide as well as too narrow.", "With spin–orbit coupling a gap in r²SCAN+rVV10 is usually too narrow, so it needn't be nearer the real one than the gap without."], "caution": "Some of these results are doubtful; see the notes after them.", "values": {"electron_mass_mₑ": "over 50", "electron_masses_by_direction_mₑ": {"along b": "over 50", "at 6° from a": "over 50", "at 6° from the normal to the ab plane": "over 50"}, "electron_density_of_states_mass_mₑ": 25, "effective_density_of_conduction_states_at_300_K_per_cm3": 3.2e+21, "conduction_bottom_at": "zone-boundary point k = (0, 1, 0.5)", "distance_to_the_next_conduction_band_eV": 0.21, "hole_mass_mₑ": 1.5, "hole_masses_by_direction_mₑ": {"at 12° from c": 0.77, "at 12° from the normal to the bc plane": 2.9, "along b": 3.0}, "hole_density_of_states_mass_mₑ": 4.3, "effective_density_of_valence_states_at_300_K_per_cm3": 2.3e+20, "valence_top_at": "zone-boundary point k = (0, 0, 0.5)", "distance_to_the_next_valence_band_eV": 0.11}, "structure": {"cell": {"a": 7.194, "b": 12.397, "c": 7.924, "beta": 108.33}, "sites": [["Tl", "4g", 0, 0.1719, 0], ["Ca", "4h", 0, 0.3329, 0.5], ["U", "2c", 0, 0, 0.5], ["Se", "4i", 0.2333, 0, 0.2902], ["Se", "8j", 0.2255, 0.1529, 0.7073]], "relaxed_in": "r²SCAN+rVV10", "starting_structure": "a calculated one from the Alexandria database"}, "ground_state": {"method": "r²SCAN+rVV10", "program": "dft", "energy_above_hull_meV_per_atom": 76, "magnetic_order": "none"}, "notes_on_the_results": {"notes": ["Electrons, whose edge lies at the zone-boundary point k = (0, 1, 0.5): 150 mₑ along b, 280 at 6° from a and 1200 at 6° from the normal to the ab plane, with a harmonic mean of 270. Their density-of-states mass, with all bands and valleys, is 25.4 mₑ. At the edge's own wavevector, the next band lies 0.36 eV higher. Among the states within 0.1 eV of the edge, that vertical distance falls to about 0.21 eV.", "HSE06 puts the valence top near k = (0.02, 0.53, −0.49), so the holes' masses may differ from these.", "The gap of these bands, 0.91 eV, is well under HSE06's with spin–orbit coupling, 1.65, so their edges may be other states than the real ones, or have other shapes."], "on_the_method": {"known_error": "We have no test on bands as narrow as its electrons', whose masses depend strongly on the functional, and whose real carriers often hop as small polarons."}}, "run_times": {"this_property": ["r²SCAN+rVV10 single point with band energies, 6 runs (11 atoms, 84 k-points): from 13 s (bands at 55 k-points) to 61 s (bands at 320 k-points) on 16 vCPUs (Intel Xeon), summing to 3.6 min.", "r²SCAN+rVV10 single point with band energies (11 atoms, 84 k-points, bands at 1 k-point): 26 s on 4 vCPUs (Intel Xeon).", "BoltzTraP2, band interpolation and Boltzmann transport (11 atoms, 7 bands, 592 irreducible k-points): 23 s on 4 vCPUs (Intel Xeon).", "Together these used 61 vCPU-minutes."]}}